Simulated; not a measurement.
{"formula": "C8H10CuNS", "space_group": "R3", "property": "refractive index and optical absorption", "method": {"name": "r²SCAN+rVV10 by independent particles, moved to HSE06's gap, without excitons, local fields, phonons or spin–orbit coupling", "program": "dft", "known_error": "In our tests on three crystals of molecules or rare-gas atoms the refractive index was 6 to 9% too high, partly because their relaxed cells are denser than the measured ones."}, "notes": ["The onsets rest on HSE06's gap, which is too narrow in such crystals, and leave out excitons, which lower a real edge and so take back much of that error, or reverse it. In our two tests, that gap lay 0.3 and 0.4 eV above the measured edge of absorption.", "Coordinates of k are in the reciprocal axes of the conventional cell.", "The remaining notes are on the crystal's structure and ground state.", "r²SCAN+rVV10 puts Cu's and Ag's filled d levels too high, so such a compound's gap is typically 0.6 to 1.1 eV too narrow, and can close."], "values": {"refractive_index_at_long_wavelengths": 1.83, "electronic_permittivity": 3.36, "refractive_index_at_589_nm": 1.89, "refractive_index_at_589_nm_by_polarisation": {"across c": 1.9, "along c": 1.85}, "birefringence_at_long_wavelengths": 0.045, "birefringence_at_589_nm": 0.054, "abbe_number": 20, "onset_of_direct_absorption_at_1_per_μm_eV": 3.65, "onset_above_band_gap_eV": 0.2, "onset_of_direct_absorption_at_10_per_μm_eV": 4.19, "direct_absorption_at_589_nm_per_μm": 0, "efficiency_of_an_ideal_solar_cell_0.5_μm_thick_by_direct_absorption_percent": 0.7}, "structure": {"cell": {"a": 18.023, "c": 6.561}, "sites": [["N", "9b", 0.0087, 0.158, -0.0009], ["H", "9b", -0.005, 0.0695, 0.7726], ["H", "9b", 0.017, 0.7533, 0.6503], ["H", "9b", 0.0366, 0.1751, 0.6788], ["H", "9b", 0.0421, 0.266, 0.1823], ["H", "9b", 0.0589, 0.5498, 0.0468], ["H", "9b", 0.0441, 0.4356, 0.5826], ["H", "9b", 0.0469, 0.8973, 0.8285], ["H", "9b", 0.0669, 0.5295, 0.719], ["H", "9b", 0.0667, 0.6928, 0.922], ["H", "9b", 0.1276, 0.3947, 0.3821], ["Cu", "9b", 0.0284, 0.0934, 0.2496], ["C", "9b", 0.0106, 0.5277, 0.165], ["C", "9b", 0.0166, 0.5842, 0.3171], ["C", "9b", 0.0372, 0.1369, 0.808], ["C", "9b", 0.0627, 0.2506, 0.0398], ["C", "9b", 0.1103, 0.7322, 0.8029], ["C", "9b", 0.1665, 0.3897, 0.5016], ["C", "9b", 0.1982, 0.4506, 0.657], ["C", "9b", 0.1951, 0.7499, 0.8094], ["S", "9b", 0.1487, 0.1046, 0.3504]], "relaxed_in": "r²SCAN+rVV10", "starting_structure": "a measured one from the Crystallography Open Database"}, "ground_state": {"method": "r²SCAN+rVV10", "program": "dft", "energy_above_hull_meV_per_atom": 170, "magnetic_order": "none"}, "notes_on_the_results": {"notes": ["Every transition is moved up by 1.18 eV, which makes the least direct gap 3.63 eV, as in HSE06. The band gap in HSE06 is 3.45 eV, and without phonons nothing is absorbed between the two.", "The transition across r²SCAN+rVV10's least direct gap, at a point near k = (0, 1, 0.33), is weak: its Kane energy 2|p|²/m is 0.01 eV, as a mean over polarisations (0.02 across c and 0.00 along c). The first transition at that point whose mean Kane energy is 1 eV or more lies 1.67 eV higher.", "The polarisations' onsets lie close together: their spread, from where one reaches 1 per μm to where all do, is 0.01 eV.", "Up to 11 eV, the mean ε₂, smoothed by 0.1 eV, has peaks of 2.5 at 5.3 eV and 6.2 at 6.3 eV.", "The remaining notes are on the crystal's structure and ground state.", "Its volume ends 6% smaller than in the measured structure from which it began. The calculation leaves out thermal and zero-point expansion."]}, "run_times": {"this_property": ["HSE06 single point with band energies (63 atoms, 16 k-points, bands at 3 k-points): 2.8 min on 16 vCPUs (Intel Xeon).", "r²SCAN+rVV10 single point with independent-particle optics (63 atoms, 32 k-points, 258 bands, k·p interpolation between the k-points): 59 s on 16 vCPUs (Intel Xeon).", "r²SCAN+rVV10 single point with independent-particle optics (63 atoms, 32 k-points, 1 k-point for the optics, 81 empty bands): 69 s on 16 vCPUs (Intel Xeon).", "Together these used 79 vCPU-minutes."]}}